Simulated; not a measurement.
{"material": "amorphous SiO₂/largely crystalline HfO₂ with an oxide layer of Na", "family": "dipole layers between amorphous silica and largely crystalline hafnia", "design": {"dopant": "Na", "codopant": null, "share": 50}, "added_cations_1e14_per_cm2": {"Na": 7.26}, "method": "Learned potentials made this structure. NEP89 quenched the two films, and PET-MAD relaxed them, and then, with every mass set to 25 u, melted the middle of the stack at 5000 K, held it at 3200 K for 4.5 ps, cooled it to 1400 K in 9 ps and then to 100 K, and relaxed it. r²SCAN at 500 eV (PAW, Γ point, dipole correction) then relaxed it for up to 12 steps, towards 0.12 eV/Å. Atoms tagged 0 stayed where the potentials put them, and those tagged 2 moved as one body. The undoped stacks' and crystalline oxides' values were calculated beforehand in the DFT code, with the same PAW files. A threshold shift is the vacuum step of a blank, which is the same stack with a layer of HfO₂, less this stack's.", "check_against_measurements": "This method missed its check: for six elements, differences between mean shifts were 0.32 V off, where 0.25 was allowed and predicting no change gives 0.44. That supports a large change's direction, and not its size. The other quantities are unchecked. No measured shift was compared for Na.", "limits": "There is no silicon channel, gate metal or fixed charge, and the layer was put at the interface by hand. The potentials have no explicit long-range electrostatics. PET-MAD's energies favour large dipoles more than r²SCAN's do, so it probably exaggerates differences between layers. The slab's free faces can set its gap. The melt's height is fixed by an assumed volume for each oxide, which the added thickness mostly repeats.", "note": "This is one small glass. Its step scatters from glass to glass by 0.6 to 1.2 V, depending on the layer, so only the mean of many is a prediction. A state's shares are as the DFT code divides it among the atoms, and another division would give other shares.", "zero_of_the_shifts": "The blank only adds HfO₂ to HfO₂, which should shift nothing, yet its vacuum step lies 0.26 ± 0.05 V from that of the stack with no layer, for an unknown cause. So the zero of these shifts is unsure by about that much, and those from the blank were mostly more negative than the measured ones.", "threshold_shift_of_all_cells_V": {"mean": -1.595, "standard_error": 0.097, "cells": 127, "mean_from_the_stack_with_no_layer": -1.33}, "r2SCAN": {"vacuum_step_hafnia_less_silica_eV": -0.009, "slab_gap_eV": 4.11, "highest_filled_state_shares": {"O": 0.95, "Si": 0.0, "Hf": 0.04, "Na": 0.0}, "lowest_empty_state_shares": {"O": 0.66, "Si": 0.27, "Hf": 0.02, "Na": 0.06}, "threshold_shift_V": -0.959, "largest_force_left_eV_per_angstrom": 0.116, "dopants": {"Na": {"effective_coordination_number": 4.13, "oxygen_bond_angstrom": 2.326, "share_of_its_oxygens_on_Si": 0.54, "share_of_its_oxygens_on_Hf": 0.65}}, "Si_O_Si_bridges": 43, "oxygens_on_one_Si": 10, "O_O_bonds": 0}, "structure_from_the_learned_potentials": {"cell_angstrom": [10.5, 10.5, 28.0], "elements": "O O O Si O O Si O O Si Si Si O O Si Si O Si O Si O Si Si Si O O Si O Si O O O Si Si O O Si O O Si O O Si O O O O O O O O O O Si O Si Si O O Si O O O O O O O O Si O O O O Hf Hf O O O O O O O O Hf Hf O O Hf O O O Hf O O O O Hf Hf O O O O Hf O Hf O O O Hf O Hf Hf O O O O O Hf Hf Hf O O O Hf Hf O O Hf O Hf O O O Hf O Hf O O O O Hf O Hf O Na Na Na O O Na O Na Na Na O Na", "tags": "011011110011110001000010000011011101011110111101000011001110011110001010212112212221211212111111112222111222212212111221122122111222221121122211111111111111", "positions_angstrom": [[9.99, 1.163, 5.433], [4.856, 2.227, 13.452], [3.313, 5.396, 12.915], [6.334, 0.602, 7.222], [8.086, 10.35, 11.225], [7.255, 6.143, 12.878], [6.583, 3.187, 11.295], [8.272, 8.752, 13.656], [8.33, 4.993, 7.925], [7.31, 4.896, 9.189], [0.019, 1.664, 9.325], [3.698, 7.561, 9.375], [6.372, 1.786, 10.457], [0.66, 2.955, 10.133], [10.016, 8.405, 7.813], [2.273, 7.023, 7.043], [2.165, 5.665, 6.144], [7.544, 6.893, 11.481], [5.89, 4.426, 8.509], [10.462, 2.546, 6.222], [2.137, 4.033, 8.214], [7.879, 7.685, 5.999], [1.726, 5.108, 13.592], [8.198, 4.75, 6.308], [9.816, 9.944, 7.312], [5.176, 10.099, 6.67], [4.969, 8.501, 6.892], [7.59, 0.715, 6.204], [6.359, 1.826, 13.702], [7.09, 6.28, 10.017], [8.616, 7.689, 7.437], [5.36, 4.263, 11.43], [0.286, 6.76, 11.388], [7.431, 9.554, 12.522], [2.608, 6.528, 8.568], [7.772, 3.903, 10.393], [9.007, 10.452, 5.987], [0.708, 6.236, 12.868], [2.942, 4.186, 10.638], [7.559, 0.744, 9.979], [10.419, 8.463, 9.342], [3.49, 7.952, 6.448], [3.981, 5.149, 11.428], [0.99, 8.282, 11.453], [8.952, 1.522, 9.648], [6.875, 2.102, 15.188], [8.546, 9.016, 5.236], [9.193, 6.941, 11.328], [6.987, 0.029, 8.587], [0.841, 7.789, 7.092], [8.214, 6.169, 5.465], [1.482, 3.083, 5.861], [4.13, 6.614, 10.643], [1.626, 0.306, 15.319], [6.249, 7.796, 6.154], [5.566, 3.624, 7.11], [1.603, 4.266, 9.744], [6.756, 8.329, 11.63], [0.872, 0.322, 9.867], [2.477, 4.132, 6.629], [10.492, 2.224, 7.804], [7.332, 2.768, 12.679], [6.558, 0.224, 13.252], [2.712, 8.87, 9.664], [1.848, 5.566, 15.134], [5.664, 2.043, 7.422], [4.088, 3.887, 6.482], [4.992, 8.235, 8.481], [1.163, 9.204, 10.096], [6.736, 4.058, 6.061], [0.751, 5.6, 10.284], [9.41, 3.754, 5.878], [3.613, 0.304, 20.751], [8.893, 0.251, 18.692], [2.201, 5.561, 21.236], [10.227, 1.91, 18.61], [2.713, 7.302, 17.08], [8.822, 2.062, 22.715], [8.824, 9.058, 22.716], [2.468, 5.532, 19.058], [1.086, 0.312, 20.95], [6.337, 3.813, 20.951], [0.764, 9.062, 22.762], [7.039, 7.201, 14.673], [10.117, 0.311, 22.342], [5.025, 1.989, 18.942], [2.649, 3.779, 17.106], [2.202, 9.061, 21.236], [2.42, 9.056, 19.085], [8.822, 5.563, 22.718], [2.604, 0.359, 14.121], [9.182, 3.821, 18.653], [0.09, 3.888, 17.042], [7.705, 2.068, 19.121], [0.075, 7.178, 16.981], [2.296, 0.285, 16.977], [9.012, 7.289, 18.496], [6.582, 5.298, 17.24], [8.865, 7.306, 20.758], [3.572, 9.059, 22.709], [8.865, 0.306, 20.759], [0.763, 2.062, 22.763], [6.482, 1.928, 17.286], [5.328, 3.659, 17.108], [3.874, 7.369, 18.739], [6.338, 0.314, 20.95], [3.612, 3.808, 20.752], [1.084, 3.811, 20.948], [4.865, 7.311, 22.337], [10.246, 5.593, 18.817], [7.453, 9.062, 21.243], [2.2, 2.062, 21.235], [7.792, 8.982, 19.117], [6.011, 2.061, 22.764], [7.734, 5.592, 19.042], [0.641, 1.562, 15.602], [5.067, 0.558, 16.878], [4.865, 0.31, 22.336], [10.117, 3.81, 22.342], [1.286, 2.27, 17.398], [2.505, 2.05, 19.059], [1.087, 7.31, 20.949], [6.338, 7.313, 20.952], [3.966, 3.756, 18.643], [4.865, 3.811, 22.336], [6.012, 5.561, 22.764], [5.596, 8.347, 14.879], [1.281, 8.78, 17.355], [7.771, 7.073, 16.746], [7.452, 2.062, 21.242], [3.57, 2.059, 22.706], [3.572, 5.562, 22.707], [0.765, 5.56, 22.762], [10.117, 7.31, 22.341], [0.842, 9.398, 15.491], [1.309, 5.533, 17.286], [3.614, 7.307, 20.751], [5.024, 5.726, 18.502], [10.205, 9.188, 18.48], [8.862, 3.81, 20.759], [7.452, 5.562, 21.244], [6.012, 9.063, 22.763], [3.934, 0.295, 18.526], [4.924, 8.999, 18.584], [6.497, 9.203, 17.019], [2.747, 2.075, 12.747], [9.719, 3.594, 12.018], [7.908, 3.759, 17.112], [5.943, 5.672, 15.394], [4.491, 3.836, 14.998], [1.194, 3.682, 13.197], [3.823, 6.926, 15.009], [4.661, 10.365, 14.67], [9.111, 2.574, 15.453], [7.941, 0.493, 17.036], [10.399, 8.066, 14.098]]}, "structure_after_r2SCAN": {"cell_angstrom": [10.5, 10.5, 28.0], "elements": "O O O Si O O Si O O Si Si Si O O Si Si O Si O Si O Si Si Si O O Si O Si O O O Si Si O O Si O O Si O O Si O O O O O O O O O O Si O Si Si O O Si O O O O O O O O Si O O O O Hf Hf O O O O O O O O Hf Hf O O Hf O O O Hf O O O O Hf Hf O O O O Hf O Hf O O O Hf O Hf Hf O O O O O Hf Hf Hf O O O Hf Hf O O Hf O Hf O O O Hf O Hf O O O O Hf O Hf O Na Na Na O O Na O Na Na Na O Na", "tags": "011011110011110001000010000011011101011110111101000011001110011110001010212112212221211212111111112222111222212212111221122122111222221121122211111111111111", "positions_angstrom": [[9.99, 1.163, 5.433], [4.892, 2.233, 13.21], [3.325, 5.357, 12.822], [6.334, 0.602, 7.222], [8.103, 10.264, 11.17], [7.336, 6.01, 12.743], [6.598, 3.164, 11.268], [8.262, 8.662, 13.578], [8.33, 4.993, 7.925], [7.31, 4.896, 9.189], [0.034, 1.646, 9.322], [3.705, 7.557, 9.367], [6.393, 1.771, 10.414], [0.679, 2.929, 10.121], [10.016, 8.405, 7.813], [2.273, 7.023, 7.043], [2.165, 5.665, 6.144], [7.585, 6.857, 11.405], [5.89, 4.426, 8.509], [10.462, 2.546, 6.222], [2.137, 4.033, 8.214], [7.879, 7.685, 5.999], [1.751, 4.966, 13.434], [8.198, 4.75, 6.308], [9.816, 9.944, 7.312], [5.176, 10.099, 6.67], [4.969, 8.501, 6.892], [7.59, 0.715, 6.204], [6.347, 1.732, 13.548], [7.105, 6.301, 9.941], [8.616, 7.689, 7.437], [5.408, 4.275, 11.359], [0.307, 6.722, 11.345], [7.422, 9.461, 12.452], [2.608, 6.528, 8.568], [7.79, 3.896, 10.37], [9.007, 10.452, 5.987], [0.698, 6.119, 12.8], [2.994, 4.156, 10.563], [7.577, 0.718, 9.974], [10.422, 8.471, 9.336], [3.49, 7.952, 6.448], [4.018, 5.122, 11.355], [1.031, 8.225, 11.427], [8.972, 1.498, 9.655], [6.855, 1.884, 15.036], [8.546, 9.016, 5.236], [9.225, 6.944, 11.248], [6.987, 0.029, 8.587], [0.841, 7.789, 7.092], [8.214, 6.169, 5.465], [1.482, 3.083, 5.861], [4.159, 6.602, 10.609], [1.756, 0.022, 15.049], [6.249, 7.796, 6.154], [5.566, 3.624, 7.11], [1.615, 4.237, 9.741], [6.736, 8.247, 11.573], [0.891, 0.304, 9.86], [2.477, 4.132, 6.629], [10.492, 2.224, 7.804], [7.389, 2.69, 12.61], [6.492, 0.129, 13.092], [2.726, 8.869, 9.647], [1.885, 5.321, 14.987], [5.664, 2.043, 7.422], [4.088, 3.887, 6.482], [4.992, 8.235, 8.481], [1.178, 9.183, 10.097], [6.736, 4.058, 6.061], [0.769, 5.577, 10.23], [9.41, 3.754, 5.878], [3.722, 0.006, 20.497], [9.004, -0.029, 18.441], [2.309, 5.262, 20.982], [10.328, 1.608, 18.328], [2.801, 7.016, 16.855], [8.93, 1.764, 22.462], [8.932, 8.76, 22.463], [2.575, 5.222, 18.817], [1.194, 0.013, 20.697], [6.445, 3.514, 20.697], [0.872, 8.764, 22.509], [7.033, 7.001, 14.545], [10.226, 0.012, 22.089], [5.113, 1.709, 18.729], [2.752, 3.49, 16.841], [2.31, 8.762, 20.983], [2.518, 8.778, 18.827], [8.931, 5.264, 22.464], [2.74, 0.153, 13.857], [9.28, 3.533, 18.399], [0.188, 3.595, 16.812], [7.809, 1.782, 18.879], [0.156, 6.914, 16.735], [2.409, 0.003, 16.701], [9.109, 7.02, 18.253], [6.669, 5.012, 17.016], [8.973, 7.007, 20.505], [3.68, 8.76, 22.455], [8.974, 0.008, 20.506], [0.871, 1.764, 22.51], [6.553, 1.658, 17.103], [5.422, 3.389, 16.899], [3.982, 7.091, 18.494], [6.446, 0.015, 20.697], [3.72, 3.51, 20.499], [1.192, 3.512, 20.694], [4.973, 7.012, 22.084], [10.344, 5.312, 18.574], [7.562, 8.764, 20.99], [2.308, 1.764, 20.982], [7.901, 8.695, 18.852], [6.119, 1.763, 22.51], [7.839, 5.306, 18.785], [0.739, 1.258, 15.332], [5.162, 0.266, 16.68], [4.973, 0.012, 22.083], [10.226, 3.512, 22.088], [1.386, 1.982, 17.127], [2.592, 1.754, 18.793], [1.195, 7.012, 20.696], [6.446, 7.014, 20.699], [4.043, 3.481, 18.404], [4.973, 3.512, 22.083], [6.12, 5.262, 22.511], [5.599, 8.148, 14.75], [1.395, 8.506, 17.094], [7.855, 6.813, 16.512], [7.56, 1.764, 20.989], [3.678, 1.761, 22.453], [3.68, 5.264, 22.454], [0.873, 5.262, 22.509], [10.225, 7.012, 22.088], [1.028, 9.084, 15.195], [1.382, 5.252, 17.076], [3.722, 7.008, 20.498], [5.124, 5.449, 18.279], [10.311, 8.93, 18.195], [8.97, 3.511, 20.506], [7.561, 5.263, 20.991], [6.12, 8.765, 22.51], [4.021, 0.009, 18.302], [5.026, 8.714, 18.367], [6.602, 8.965, 16.832], [2.788, 1.914, 12.542], [9.687, 3.547, 12.008], [8.005, 3.483, 16.866], [5.944, 5.457, 15.205], [4.392, 3.695, 14.888], [1.263, 3.556, 12.956], [3.825, 6.767, 14.785], [4.738, 10.146, 14.532], [9.12, 2.014, 15.329], [8.063, 0.255, 16.774], [10.244, 7.726, 14.18]]}, "run_times": ["melt and quench of 2 cells with the learned potential PET-MAD, 64 runs (156 atoms): 2,113 to 5,849 s each on 4 vCPUs (AMD EPYC, Intel Xeon).", "r²SCAN relaxation, 127 runs (156 atoms): 108 to 734 s each on 16 vCPUs (AMD EPYC, Intel Xeon).", "HSE06 single point, 4 runs (156 atoms): 373 to 751 s each on 16 vCPUs (AMD EPYC, Intel Xeon)."]}